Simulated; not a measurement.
{"formula": "SrMn2(PO4)2", "space_group": "R-3", "property": "band gap", "method": {"name": "HSE06, without phonons or spin–orbit coupling", "program": "dft"}, "notes": ["HSE06's band edges were sought on its k-mesh, at points where the ground state's bands lie at or near their edges, and where its own levels pointed to a narrower gap. So a place that symmetry doesn't fix is usually taken from those bands, and is only rough.", "Excitations within a partly filled d shell can absorb light far below this gap.", "Coordinates of k are in the reciprocal axes of the conventional cell.", "The remaining notes are on the crystal's structure and ground state.", "r²SCAN+U can choose the wrong magnetic order, or give one to a crystal that really has none."], "caution": "The crystal's structure or ground state is in some doubt; see the notes after the results.", "structure": {"cell": {"a": 4.964, "c": 21.474}, "sites": [["Sr", "3a", 0, 0, 0], ["Mn", "6c", 0, 0, 0.1782], ["P", "6c", 0, 0, 0.4164], ["O", "6c", 0, 0, 0.3463], ["O", "18f", 0.0233, 0.3884, 0.2255]], "relaxed_in": "r²SCAN+U (U = 1.7 eV on Mn)", "starting_structure": "a calculated one from the Open Quantum Materials Database"}, "values": {"band_gap_eV": 5.7, "gap_type": "indirect", "valence_top_at": "near k = (0.62, −0.29, 0.33)", "conduction_bottom_at": "Γ", "least_direct_gap_eV": 5.86, "least_direct_gap_at": "Γ", "sizes_of_the_largest_moments_within_atomic_spheres_μB": {"Mn": 4.22}}, "ground_state": {"method": "r²SCAN+U", "program": "dft", "energy_above_hull_meV_per_atom": 36, "band_gap_eV": 4.68, "magnetic_order": "antiferromagnetic"}, "notes_on_the_results": {"notes": ["The remaining notes are on the crystal's structure and ground state.", "The crystal lies 36 meV per atom above another structure of this formula, one from the Materials Project in space group P-1."], "on_the_method": {"known_error": "We have no test on such salts of divalent manganese, and in our tests on ten ionic halides without moments, to which it gave 4 to 6 eV, HSE06 was 1.1 to 2.6 eV narrower than the measured band gap."}}, "run_times": {"this_property": ["HSE06 single point with band energies (13 atoms, 32 k-points, bands at 3 k-points, spin-polarised): 30 s on 16 vCPUs (AMD EPYC)."]}}